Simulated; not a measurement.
{"formula": "Ca3Co2Ga9", "space_group": "Immm", "property": "magnetic ground state among collinear orders", "method": {"name": "r²SCAN", "program": "dft", "known_error": "On metals of V to Ni other than oxides and halides in our tests, it told rightly whether a magnet has a net moment or is an antiferromagnet in 82 of 96, made strong magnets' net moments 14% too large on average, and gave moments to 13 of 22 that have no magnetic order. Its competing phases and elements may have used any of our builds. Put on one zero, their energies agreed within 0.13 meV per atom in nine of ten, but about one magnetic run in fifty ended in another state."}, "notes": ["The moments are spins alone, and a site's is that within a sphere whose radius is about 0.4 of its atom's shortest bond.", "r²SCAN puts the magnetic metals Cr, Fe and Co too low in energy beside many of their compounds, so one that has been made can seem unstable, most of all where that element is among its competing phases.", "Plain r²SCAN's moments in the antiferromagnetic metals that we tested were about right where the measured ones are large, but 1 to 2 μB too high where those are about 2 μB or less. Plain r²SCAN also gives moments, small or large, to many metals that have no magnetic order."], "caution": "Some of these results are doubtful; see the notes after them.", "values": {"magnetic_order": "antiferromagnetic", "kind_of_order_is_decided_in_this_method": true, "net_moment_μB_per_formula_unit": 0.0, "site_moments_μB": {"Co": [1.44, -1.44]}, "list_of_orders": [{"order": "the ground state's order (spins opposed in none of the Co–Co pairs at 3.61 Å, none at 4.19 Å, none at 5.96 Å and all at 6.64 Å)", "energy_meV_per_magnetic_atom": -20}, {"order": "parallel spins", "energy_meV_per_magnetic_atom": 0}, {"order": "spins opposed in all of the Co–Co pairs at 3.61 Å, all at 4.19 Å, all at 5.96 Å and half at 6.64 Å", "energy_meV_per_magnetic_atom": 6.2}, {"order": "spins opposed in all of the Co–Co pairs at 3.61 Å, none at 4.19 Å, none at 5.96 Å and half at 6.64 Å", "energy_meV_per_magnetic_atom": 10.3}]}, "structure": {"cell": {"a": 4.197, "b": 9.551, "c": 12.403}, "sites": [["Ca", "2a", 0, 0, 0], ["Ca", "4i", 0, 0, 0.3029], ["Co", "4h", 0, 0.188, 0.5], ["Ga", "2d", 0.5, 0, 0.5], ["Ga", "8l", 0, 0.2839, 0.1299], ["Ga", "8l", 0, 0.36, 0.345]], "relaxed_in": "r²SCAN", "starting_structure": "a calculated one from the Alexandria database"}, "ground_state": {"method": "r²SCAN", "program": "dft", "energy_above_hull_meV_per_atom": 66}, "notes_on_the_results": {"notes": ["By their coarse meshes of k-points, the list's energies can be several meV off.", "Spins are parallel out to 5.96 Å, and opposed in all of the Co–Co pairs at 6.65 Å and in none at 7.29 Å. The spins form alternating (001) layers, 6.2 Å apart.", "This is the lowest state found from 11 collinear starts. The list's distances and energies, per Co, are from rougher runs with fewer k-points, on the structure relaxed from parallel spins. With the two compared states relaxed and with the full k-points, this state lies 23 meV per Co below parallel spins. The list leaves out further states, from +21 up."]}}